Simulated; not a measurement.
{"series": "The ions of WL (L neutral), in the gas", "what_changes": "the ligand L", "about": "These values are gathered from the members' own records, and the series may have further members that aren't given here. A pair of members is compared in the methods that have both. The methods disagree on it if two put it in opposite orders, each by more than any stated margin, and it's otherwise too close to tell if one is within that margin. Signs are counted likewise. A percentage is null where the mean size is within the margin. Agreement between methods doesn't show that they're right.", "quantities": [{"quantity": "the vertical ionisation energy, in eV", "methods_and_checks": ["Single points in PySCF, in a triple-zeta basis with diffuse functions (quadruple zeta for CCSD(T)), on ωB97X-D3(BJ) structures, with a shared spin–orbit shift and, unless the value is vertical, zero-point energy. A member may never have been made. The check that follows covers only the members that are marked as within it. On 24 measured vertical ionisation energies of transition metals' compounds (d⁰ and d¹⁰ halides and oxides, metallocenes and two carbonyls), ωB97M-V is off by a mean of 0.22 eV (2.3%), which passes the limit of 5% that was set beforehand, as do its trends."], "members": [{"member": "W(C6H6) (L = C6H6, benzene)", "note": "The singlet of W(C6H6) lies too close to its triplet to be sure of its spin.", "ωB97M-V": 5.81, "PBE0-D3(BJ)": 5.95, "r²SCAN-D4": 6.03, "B2GP-PLYP-D3(BJ)": 5.93, "CCSD(T)": 6.02}, {"member": "W(NO) (L = NO, nitrosyl)", "note": "The doublet of W(NO) lies too close to its quartet to be sure of its spin. In ωB97M-V, W(NO) is a mixture of spins (⟨S²⟩ is 4.22, against 3.75 for a pure quartet), and no energy is corrected for that.", "ωB97M-V": 7.96, "PBE0-D3(BJ)": 8.16, "r²SCAN-D4": 8.22, "B2GP-PLYP-D3(BJ)": 8.08, "CCSD(T)": 8.11}, {"member": "W(N2) (L = N2, dinitrogen)", "note": "The methods disagree on the spin of W(N2): the septet is lower in PBE0-D3(BJ) and r²SCAN-D4, by up to 0.16 eV. The relaxed W(N2) is taken as the quintet in every method. The spin–orbit shift, which is only rough for a transition metal's ions, is 0.39 eV for this value.", "ωB97M-V": 7.13, "PBE0-D3(BJ)": 6.86, "r²SCAN-D4": 6.83, "B2GP-PLYP-D3(BJ)": 7.01, "CCSD(T)": 7.04}, {"member": "W(PF3) (L = PF3, trifluorophosphine)", "note": "The methods disagree on the spin of W(PF3): the septet is lower in ωB97M-V, by up to 0.08 eV. The relaxed W(PF3) is taken as the quintet in every method. The spin–orbit shift, which is only rough for a transition metal's ions, is 0.34 eV for this value. Its own record has more doubts.", "ωB97M-V": 7.17, "PBE0-D3(BJ)": 7.34, "r²SCAN-D4": 7.37, "B2GP-PLYP-D3(BJ)": 7.34, "CCSD(T)": 7.33}, {"member": "W(PH3) (L = PH3, phosphine)", "note": "The methods disagree on the spin of W(PH3): the septet is lower in PBE0-D3(BJ) and r²SCAN-D4, by up to 0.36 eV. The relaxed W(PH3) is taken as the quintet in every method. The spin–orbit shift, which is only rough for a transition metal's ions, is 0.34 eV for this value.", "ωB97M-V": 6.25, "PBE0-D3(BJ)": 5.91, "r²SCAN-D4": 5.87, "B2GP-PLYP-D3(BJ)": 6.1, "CCSD(T)": 6.21}, {"member": "W(NH3) (L = NH3, ammine)", "ωB97M-V": 6.08, "PBE0-D3(BJ)": 5.74, "r²SCAN-D4": 5.65, "B2GP-PLYP-D3(BJ)": 5.99, "CCSD(T)": 6.05}], "agreement": {"margin": 0.05, "all methods": {"on_each_member's_sign": {"agree": 6, "disagree": 0}, "on_each_pair's_order": {"agree": 12, "disagree": 2, "too_close_to_tell": 1}}, "PBE0-D3(BJ) against ωB97M-V": {"on_each_member's_sign": {"agree": 6, "disagree": 0}, "on_each_pair's_order": {"agree": 12, "disagree": 1, "too_close_to_tell": 2}, "mean_difference": -0.0733, "mean_absolute_difference_as_percent_of_the_mean_size": 3.6, "mean_absolute_difference_in_changes_between_members_as_percent_of_their_mean_size": 31.1}, "r²SCAN-D4 against ωB97M-V": {"on_each_member's_sign": {"agree": 6, "disagree": 0}, "on_each_pair's_order": {"agree": 12, "disagree": 2, "too_close_to_tell": 1}, "mean_difference": -0.0717, "mean_absolute_difference_as_percent_of_the_mean_size": 4.4, "mean_absolute_difference_in_changes_between_members_as_percent_of_their_mean_size": 38.6}, "B2GP-PLYP-D3(BJ) against ωB97M-V": {"on_each_member's_sign": {"agree": 6, "disagree": 0}, "on_each_pair's_order": {"agree": 14, "disagree": 0, "too_close_to_tell": 1}, "mean_difference": 0.00833, "mean_absolute_difference_as_percent_of_the_mean_size": 1.9, "mean_absolute_difference_in_changes_between_members_as_percent_of_their_mean_size": 17.0}, "CCSD(T) against ωB97M-V": {"on_each_member's_sign": {"agree": 6, "disagree": 0}, "on_each_pair's_order": {"agree": 13, "disagree": 0, "too_close_to_tell": 2}, "mean_difference": 0.06, "mean_absolute_difference_as_percent_of_the_mean_size": 1.7, "mean_absolute_difference_in_changes_between_members_as_percent_of_their_mean_size": 15.3}}}, {"quantity": "the adiabatic ionisation energy, in eV", "methods_and_checks": ["Single points in PySCF, in a triple-zeta basis with diffuse functions (quadruple zeta for CCSD(T)), on ωB97X-D3(BJ) structures, with a shared spin–orbit shift and, unless the value is vertical, zero-point energy. A member may never have been made. Each ion has the lowest form that any start reached. Other isomers weren't searched for, and may lie lower. The check that follows covers only the members that are marked as within it. On 23 measured adiabatic ionisation energies of transition metals' compounds (small oxides, carbonyls, Cp compounds and three monofluorides), ωB97M-V is off by a mean of 0.22 eV (2.9%), which passes the limit of 5% that was set beforehand, as do its trends."], "members": [{"member": "W(C6H6) (L = C6H6, benzene)", "note": "The singlet of W(C6H6) lies too close to its triplet to be sure of its spin.", "ωB97M-V": 5.82, "PBE0-D3(BJ)": 5.93, "r²SCAN-D4": 5.99, "B2GP-PLYP-D3(BJ)": 5.94, "CCSD(T)": 6.04}, {"member": "W(NO) (L = NO, nitrosyl)", "note": "The methods disagree on the spin of W(NO)⁺: the singlet is lower in B2GP-PLYP-D3(BJ), by up to 0.27 eV. The relaxed W(NO)⁺ is taken as the quintet in every method. The doublet of W(NO) lies too close to its quartet to be sure of its spin. Its own record has more doubts.", "ωB97M-V": 7.88, "PBE0-D3(BJ)": 8.08, "r²SCAN-D4": 8.16, "B2GP-PLYP-D3(BJ)": 8.02, "CCSD(T)": 8.06}, {"member": "W(N2) (L = N2, dinitrogen)", "note": "The methods disagree on the spin of W(N2): the septet is lower in PBE0-D3(BJ) and r²SCAN-D4, by up to 0.16 eV. The relaxed W(N2) is taken as the quintet in every method. The spin–orbit shift, which is only rough for a transition metal's ions, is 0.39 eV for this value.", "ωB97M-V": 7.1, "PBE0-D3(BJ)": 6.9, "r²SCAN-D4": 6.91, "B2GP-PLYP-D3(BJ)": 6.99, "CCSD(T)": 7.02}, {"member": "W(PF3) (L = PF3, trifluorophosphine)", "note": "The methods disagree on the spin of W(PF3): the septet is lower in ωB97M-V, by up to 0.08 eV. The relaxed W(PF3) is taken as the quintet in every method. The spin–orbit shift, which is only rough for a transition metal's ions, is 0.36 eV for this value. Its own record has more doubts.", "ωB97M-V": 6.7, "PBE0-D3(BJ)": 6.87, "r²SCAN-D4": 6.95, "B2GP-PLYP-D3(BJ)": 6.85, "CCSD(T)": 6.8}, {"member": "W(PH3) (L = PH3, phosphine)", "note": "The methods disagree on the spin of W(PH3): the septet is lower in PBE0-D3(BJ) and r²SCAN-D4, by up to 0.36 eV. The relaxed W(PH3) is taken as the quintet in every method. The spin–orbit shift, which is only rough for a transition metal's ions, is 0.34 eV for this value.", "ωB97M-V": 6.24, "PBE0-D3(BJ)": 5.91, "r²SCAN-D4": 5.87, "B2GP-PLYP-D3(BJ)": 6.08, "CCSD(T)": 6.19}, {"member": "W(NH3) (L = NH3, ammine)", "ωB97M-V": 6.09, "PBE0-D3(BJ)": 5.75, "r²SCAN-D4": 5.66, "B2GP-PLYP-D3(BJ)": 6.0, "CCSD(T)": 6.06}], "agreement": {"margin": 0.05, "all methods": {"on_each_member's_sign": {"agree": 6, "disagree": 0}, "on_each_pair's_order": {"agree": 12, "disagree": 2, "too_close_to_tell": 1}}, "PBE0-D3(BJ) against ωB97M-V": {"on_each_member's_sign": {"agree": 6, "disagree": 0}, "on_each_pair's_order": {"agree": 12, "disagree": 1, "too_close_to_tell": 2}, "mean_difference": -0.065, "mean_absolute_difference_as_percent_of_the_mean_size": 3.4, "mean_absolute_difference_in_changes_between_members_as_percent_of_their_mean_size": 32.7}, "r²SCAN-D4 against ωB97M-V": {"on_each_member's_sign": {"agree": 6, "disagree": 0}, "on_each_pair's_order": {"agree": 12, "disagree": 2, "too_close_to_tell": 1}, "mean_difference": -0.0483, "mean_absolute_difference_as_percent_of_the_mean_size": 4.2, "mean_absolute_difference_in_changes_between_members_as_percent_of_their_mean_size": 41.8}, "B2GP-PLYP-D3(BJ) against ωB97M-V": {"on_each_member's_sign": {"agree": 6, "disagree": 0}, "on_each_pair's_order": {"agree": 15, "disagree": 0}, "mean_difference": 0.00833, "mean_absolute_difference_as_percent_of_the_mean_size": 1.9, "mean_absolute_difference_in_changes_between_members_as_percent_of_their_mean_size": 18.2}, "CCSD(T) against ωB97M-V": {"on_each_member's_sign": {"agree": 6, "disagree": 0}, "on_each_pair's_order": {"agree": 14, "disagree": 0, "too_close_to_tell": 1}, "mean_difference": 0.0567, "mean_absolute_difference_as_percent_of_the_mean_size": 1.7, "mean_absolute_difference_in_changes_between_members_as_percent_of_their_mean_size": 16.8}}}, {"quantity": "the adiabatic electron affinity, in eV"}, {"quantity": "the peak of the total cross section for ionisation by electrons, in Å²", "methods_and_checks": ["The binary-encounter-Bethe (BEB) model, on PySCF's Hartree–Fock orbitals with its threshold moved to DFT's ionisation energy, or on G₀W₀'s levels from ωB97X-D3(BJ). Both have core potentials beyond Ne. On 1 measured peak cross section of a transition metal's compound, BEB on Hartree–Fock's levels is off by 0.30 Å² (2.0%), but that is too few to judge."], "members": [{"member": "W(C6H6) (L = C6H6, benzene)", "note": "The singlet of W(C6H6) lies too close to its triplet to be sure of its spin.", "BEB on Hartree–Fock's levels": 19.7, "BEB on G₀W₀'s levels": 22.2}, {"member": "W(NO) (L = NO, nitrosyl)", "note": "The doublet of W(NO) lies too close to its quartet to be sure of its spin. In ωB97M-V, W(NO) is a mixture of spins (⟨S²⟩ is 4.22, against 3.75 for a pure quartet), and no energy is corrected for that.", "BEB on Hartree–Fock's levels": 9.17, "BEB on G₀W₀'s levels": 10.7}, {"member": "W(N2) (L = N2, dinitrogen)", "note": "The methods disagree on the spin of W(N2): the septet is lower in PBE0-D3(BJ) and r²SCAN-D4, by up to 0.16 eV. The relaxed W(N2) is taken as the quintet in every method.", "BEB on Hartree–Fock's levels": 8.6, "BEB on G₀W₀'s levels": 10.7}, {"member": "W(PF3) (L = PF3, trifluorophosphine)", "note": "The methods disagree on the spin of W(PF3): the septet is lower in ωB97M-V, by up to 0.08 eV. The relaxed W(PF3) is taken as the quintet in every method. The triplet of W(PF3) lies too close to its quintet to be sure of its spin.", "BEB on Hartree–Fock's levels": 11.2, "BEB on G₀W₀'s levels": 13.9}, {"member": "W(PH3) (L = PH3, phosphine)", "note": "The methods disagree on the spin of W(PH3): the septet is lower in PBE0-D3(BJ) and r²SCAN-D4, by up to 0.36 eV. The relaxed W(PH3) is taken as the quintet in every method.", "BEB on Hartree–Fock's levels": 11.5, "BEB on G₀W₀'s levels": 14.4}, {"member": "W(NH3) (L = NH3, ammine)", "BEB on Hartree–Fock's levels": 10.5, "BEB on G₀W₀'s levels": 13.2}], "agreement": {"BEB on G₀W₀'s levels against BEB on Hartree–Fock's levels": {"on_each_member's_sign": {"agree": 6, "disagree": 0}, "on_each_pair's_order": {"agree": 14, "disagree": 0, "too_close_to_tell": 1}, "mean_difference": 2.4, "mean_absolute_difference_as_percent_of_the_mean_size": 20.4, "mean_absolute_difference_in_changes_between_members_as_percent_of_their_mean_size": 14.0}}}, {"quantity": "the mean static electronic polarisability, in Å³", "methods_and_checks": ["ωB97M-V without its VV10 term, in PySCF, with all electrons in x2c-TZVPPall and diffuse functions. The polarisability is the electronic part alone, from the dipole in small static fields. The check that follows covers only the members that are marked as within it. On 16 measured polarisabilities (of hydrides, halides, three metallocenes and OsO4), ωB97M-V is off by a mean of 0.31 Å³ (3.6%), which passes the limit of 6% that was set beforehand, as do its trends."], "members": [{"member": "W(C6H6) (L = C6H6, benzene)", "note": "The singlet of W(C6H6) lies too close to its triplet to be sure of its spin.", "ωB97M-V": 21.4}, {"member": "W(NO) (L = NO, nitrosyl)", "note": "The doublet of W(NO) lies too close to its quartet to be sure of its spin. In ωB97M-V, W(NO) is a mixture of spins (⟨S²⟩ is 4.22, against 3.75 for a pure quartet), and no energy is corrected for that.", "ωB97M-V": 11.7}, {"member": "W(N2) (L = N2, dinitrogen)", "note": "The methods disagree on the spin of W(N2): the septet is lower in PBE0-D3(BJ) and r²SCAN-D4, by up to 0.16 eV. The relaxed W(N2) is taken as the quintet in every method.", "ωB97M-V": 13.6}, {"member": "W(PF3) (L = PF3, trifluorophosphine)", "note": "The methods disagree on the spin of W(PF3): the septet is lower in ωB97M-V, by up to 0.08 eV. The relaxed W(PF3) is taken as the quintet in every method. The triplet of W(PF3) lies too close to its quintet to be sure of its spin.", "ωB97M-V": 13.6}, {"member": "W(PH3) (L = PH3, phosphine)", "note": "The methods disagree on the spin of W(PH3): the septet is lower in PBE0-D3(BJ) and r²SCAN-D4, by up to 0.36 eV. The relaxed W(PH3) is taken as the quintet in every method.", "ωB97M-V": 16.4}, {"member": "W(NH3) (L = NH3, ammine)", "ωB97M-V": 15.9}]}]}